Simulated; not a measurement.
{"formula": "Ca6Ag5In", "space_group": "Cmmm", "property": "plasma frequency and Fermi velocity", "method": {"name": "r²SCAN", "program": "The DFT code and BoltzTraP2 26.3.1", "known_error": "In our tests on 28 metals, its plasma frequencies missed the measured ones by 13% in the median and were mostly too high, most of all in the magnets Fe and FeSn, at 1.7 and 2.6 times the measured."}, "notes": ["BoltzTraP2 interpolated the bands from 5616 irreducible k-points. The sums over the Fermi surface are at 300 K, without spin–orbit coupling. The plasma frequency is Drude's, unscreened. All electrons are taken to have one mean free path λ, which isn't calculated. Correlations that make electrons heavier are left out."], "structure": {"cell": {"a": 5.259, "b": 15.754, "c": 7.428}, "sites": [["Ca", "4k", 0, 0, 0.2454], ["Ca", "8n", 0, 0.331, 0.2514], ["Ag", "2b", 0.5, 0, 0], ["Ag", "4i", 0, 0.167, 0], ["Ag", "4j", 0, 0.1599, 0.5], ["In", "2c", 0.5, 0, 0.5]], "relaxed_in": "r²SCAN", "starting_structure": "a calculated one from the Alexandria database"}, "values": {"plasma_frequency_eV": 4.49, "rms_fermi_velocity_1e5_m_per_s": 5.42, "resistivity_times_mean_free_path_1e-16_ohm_m2": 14.6, "lowest_plasma_frequency_eV": 3.97, "highest_plasma_frequency_eV": 5.23, "resistivity_times_mean_free_path_along_best_axis_1e-16_ohm_m2": 11.9, "resistivity_times_mean_free_path_along_worst_axis_1e-16_ohm_m2": 17.1}, "ground_state": {"method": "r²SCAN", "program": "dft", "energy_above_hull_meV_per_atom": 31, "magnetic_order": "none"}, "notes_on_the_results": {"notes": ["The plasma frequency is 5.23 eV along c, 4.17 along a and 3.97 along b, with a root mean square of 4.49. On their own k-mesh, these sums have 0.68 states per eV and atom at the Fermi level.", "The resistivity times λ is 11.9 × 10⁻¹⁶ Ω m² along c, 16.0 along a and 17.1 along b, with a harmonic mean of 14.6."]}, "run_times": {"this_property": ["r²SCAN single point with band energies, 17 runs (12 atoms, 144 k-points): from 14 s (bands at 60 k-points) to 71 s (bands at 936 k-points) on 16 vCPUs (AMD EPYC), summing to 10 min.", "BoltzTraP2, band interpolation and Boltzmann transport, 5 runs (12 atoms, 8 bands): from 5 s (60 irreducible k-points) to 35 s (2,096 irreducible k-points) on 4 vCPUs (AMD EPYC), summing to 64 s.", "BoltzTraP2, band interpolation and Boltzmann transport (12 atoms, 8 bands, 5,616 irreducible k-points): 2.3 min on 32 vCPUs (AMD EPYC).", "Together these used 4.0 vCPU-hours."]}}